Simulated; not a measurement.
{"formula": "SrLaSe2F", "space_group": "P4/nmm", "property": "Bader charges", "method": {"name": "r²SCAN+rVV10, with Bader's analysis of the density", "program": "our DFT code", "known_error": "In our tests on over 100 crystals, our DFT code's and VASP's mean charges of an element differed by 0.01 e in the median, and by about 0.3 e at most, in perchlorates, where our DFT code's match a calculation with all the electrons."}, "notes": ["A Bader charge is not an oxidation state: in a salt it's usually smaller, and in an alloy it also counts how the atoms share the space.", "Our own script averages the atoms' charges, and gives any maximum of the density on a bond between two like atoms of a non-metal or metalloid to those atoms."], "caution": "The crystal's structure or ground state is in some doubt; see the notes after the results.", "structure": {"origin_choice": 2, "cell": {"a": 4.239, "c": 14.615}, "sites": [["Sr", "2c", 0.25, 0.25, 0.0904], ["La", "2c", 0.25, 0.25, 0.6293], ["Se", "2c", 0.25, 0.25, 0.4068], ["Se", "2c", 0.25, 0.25, 0.8158], ["F", "2a", 0.75, 0.25, 0]], "relaxed_in": "r²SCAN+rVV10", "starting_structure": "a calculated one from the Alexandria database"}, "values": {"mean_charges_e": {"Sr": 1.65, "La": 1.81, "Se": -1.29, "F": -0.87}, "mean_basin_volumes_Å3": {"Sr": 18.2, "La": 22.6, "Se": 38.3, "F": 13.9}}, "ground_state": {"method": "r²SCAN+rVV10", "program": "our DFT code", "energy_above_hull_meV_per_atom": 133, "magnetic_order": "none"}, "notes_on_the_results": {"notes": ["The remaining notes are on the crystal's structure and ground state.", "In r²SCAN+rVV10, a gap as narrow as this crystal's is often half the real one, or less."]}, "run_times": {"this_property": ["Our DFT code, r²SCAN+rVV10 single point with Bader charges (10 atoms, 243 k-points): 21 s on 4 vCPUs (AMD EPYC)."]}}